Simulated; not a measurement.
{"formula": "Rb2Ti6O13", "space_group": "C2/m", "property": "band gap", "method": {"name": "HSE06, without phonons or spin–orbit coupling, but for the values that name the coupling", "program": "dft"}, "notes": ["Coordinates of k are in the reciprocal axes of the conventional cell."], "structure": {"cell": {"a": 15.974, "b": 3.812, "c": 9.123, "beta": 100.49}, "sites": [["Rb", "4i", 0.455, 0, 0.2503], ["Ti", "4i", 0.1144, 0, 0.0953], ["Ti", "4i", 0.1742, 0, 0.4376], ["Ti", "4i", 0.234, 0, 0.78], ["O", "2a", 0, 0, 0], ["O", "4i", 0.0824, 0, 0.2896], ["O", "4i", 0.1393, 0, 0.6155], ["O", "4i", 0.1697, 0, 0.9172], ["O", "4i", 0.2383, 0, 0.2383], ["O", "4i", 0.2963, 0, 0.5718], ["O", "4i", 0.3588, 0, 0.89]], "relaxed_in": "r²SCAN", "starting_structure": "a calculated one from the Materials Project"}, "values": {"band_gap_eV": 4.36, "gap_type": "indirect", "valence_top_at": "zone-boundary point k = (0.5, 0.5, −0.5)", "conduction_bottom_at": "Γ", "least_direct_gap_eV": 4.49, "least_direct_gap_at": "zone-boundary point k = (0.5, 0.5, 0)", "band_gap_with_spin_orbit_eV": 4.36}, "ground_state": {"method": "r²SCAN", "program": "dft", "energy_above_hull_meV_per_atom": 0, "band_gap_eV": 3.15, "magnetic_order": "none"}, "notes_on_the_results": {"notes": ["Spin–orbit coupling doesn't change the gap in r²SCAN on this structure, and so is taken not to change HSE06's."], "on_the_method": {"known_error": "In our tests on 35 oxides of early transition metals to which it gave over 4 eV, HSE06's gap was always wider than the measured one, mostly an edge of absorption, by 1.0 eV on average."}}, "run_times": {"this_property": ["HSE06 single point with band energies (21 atoms, 25 k-points, bands at 7 k-points): 29 s on 16 vCPUs (AMD EPYC).", "r²SCAN+SOC single point with band energies (21 atoms, 36 k-points, with a search for the band edges over many further k-points): 21 s on 16 vCPUs (AMD EPYC).", "Together these used 13 vCPU-minutes.", "Of these, the runs added for a study of the band edges with spin–orbit coupling (methods run: r²SCAN+SOC) used 5.6 vCPU-minutes.", "A calculation may also rest on runs that weren't added for it."]}}